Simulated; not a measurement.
{"series": "H and OH at the O vacancy of amorphous SiO₂ in a stack of amorphous SiO₂ on amorphous InGaZnO₄ (model 2), by its depth at interface 1, amorphous InGaZnO₄ under amorphous SiO₂", "what_changes": "its depth, and with it the local bonds and strain, which differ from site to site", "about": "These values are gathered from the members' own records, and the series may have further members that aren't given here. A pair of members is compared in the methods that have both. The methods disagree on it if two put it in opposite orders, each by more than any stated margin, and it's otherwise too close to tell if one is within that margin. Signs are counted likewise. A percentage is null where the mean size is within the margin. Agreement between methods doesn't show that they're right.", "quantities": [{"quantity": "the binding energy against the free atoms or radicals, in eV, with the Fermi level at mid-gap in amorphous InGaZnO₄", "methods_and_checks": ["Plane-wave PAW DFT, with waves that fade out about a cutoff of 510 eV and end at 561, the one k-point (¼, ¼, ¼) and 0.01 eV of Gaussian smearing. The meta-GGA r²SCAN and the screened hybrid HSE06 each relaxed all the atoms, at a fixed lattice. The learned potential PET-MAD proposed the forms. Each defect is in its lowest held charge, and a group such as OH is whole unless a note says otherwise. A layer's band edges are calculated apart, in the same functional on a k-mesh, and lined up by the potential at its inner atoms. They are the bulk material's, and lack a thin layer's confinement, though a monolayer's are those of the lone sheet. A crystal's have r²SCAN's shift from spin–orbit coupling, which nothing else has, and a glass's lie in the tails of its bands. Against 10 measured activation energies of H₂'s reaction with dangling bonds and of the H's loss, with zero-point terms, HSE06 was 0.35 eV off on average (16% of their size). That missed our marks, but beat predicting no change between like cases. The others' mean misses were: HISS 0.36 eV (17%), r²SCAN 0.39 eV (18%). At the Si and Ge of a channel, its barriers counted from H₂ in the gas were on average 0.33 eV too low (21%), and its energies to free an H atom 0.48 eV too high (18%). Some of the measured barriers count from H₂ dissolved in the oxide, which could move that first error by 0.1 eV (6%) either way. Those are all in Si, SiGe, SiC or SiO₂, and no other material's, passivant's or step's energy was checked. r²SCAN's anharmonic X–H stretches were on average 2.6% from 12 measured ones, some of them on free surfaces. That failed our check, as it did no better between like cases than predicting no change. Against 10 measured levels of dangling bonds at Si and SiC under SiO₂, HSE06 was 0.58 eV off on average (28% of the gap). That failed our check, as it did no better between like cases than predicting no change. On Si its +1/0 levels were on average 0.31 eV too low (28%), and its 0/−1 levels 0.13 eV too high (12%). On SiC those of a C adatom over a second-layer C, which may not be the measured centre, were 2.01 eV too high (62%). Against 46 measured levels of main-group defects in bulk crystals, placed in the middle of such stacks' channels, HSE06 gave a value for 43, and was 0.13 eV off on average (7% of the gap). That missed our marks, but beat predicting no change between like cases. Against 24 measured levels of transition metals placed likewise, HSE06 was 0.18 eV off on average (13% of the gap). That passed our check. Against 9 measured levels in insulators, which are less surely assigned, HSE06 gave a value for 7, and was 0.54 eV off on average (8% of the insulator's calculated gap), mostly too low. That missed our marks, but beat predicting no change between like cases. Against 36 measured valence offsets at insulators, HSE06 was 0.73 eV off on average (36% of their size), mostly too low. That missed our marks, but beat predicting no change between like cases. HSE06's isotropic hyperfine couplings were a median of 22% from 9 measured ones. That missed our marks, but beat predicting no change between like cases. For amorphous SiO₂ on amorphous InGaZnO₄ (model 2), the HSE06 barrier for holes from amorphous InGaZnO₄ into amorphous SiO₂, as a mean over its interfaces, is 0.48 eV (30%) under one laboratory's measurement."], "members": [{"member": "at a depth of 1.7 Å (O204, which was bonded to two Si)", "note": "At mid-gap HSE06 has the charge +2 when bare, and 0 with the passivant. Bare: In HSE06's charge +2 and +1 the atoms that have moved or rebonded reach nearly or right across the cell, so that form may need its own periodic images. Bare: In r²SCAN charge +1 lies 0.48 eV lower, by its relaxation alone, once the defect has moved to a site nearby, which isn't counted here. Bare: In HSE06 charge +2 lies 0.31 eV lower, by its relaxation alone, once the defect has moved to a site nearby, which isn't counted here. Bare: In HSE06 these atoms have left their sites in the clean stack, by up to 1.8 Å: in charge +2 and +1, O234. The energies and levels of such a charge include that rearrangement. Bare: In charge +2 the atoms ended in different forms in HSE06 and r²SCAN, so part of their difference is one of structure. Bare: In HSE06's charge +1 the stack has rebonded well beyond the defect, and an atom over 5 Å away has moved by over 1 Å. Its energy and levels include that rearrangement.", "HSE06": 6.35, "HISS": 6.38, "r²SCAN": 6.96}, {"member": "at a depth of 5.7 Å (O130, which was bonded to two Si)", "note": "At mid-gap HSE06 has the charge +2 when bare, and 0 with the passivant.", "HSE06": 6.23, "HISS": 6.4, "r²SCAN": 7.1}], "agreement": {"margin": 0.05, "all methods": {"on_each_member's_sign": {"agree": 2, "disagree": 0}, "on_each_pair's_order": {"agree": 0, "disagree": 1}}, "HISS against HSE06": {"on_each_member's_sign": {"agree": 2, "disagree": 0}, "on_each_pair's_order": {"agree": 0, "disagree": 0, "too_close_to_tell": 1}, "mean_difference": 0.1, "mean_absolute_difference_as_percent_of_the_mean_size": 1.6, "mean_absolute_difference_in_changes_between_members_as_percent_of_their_mean_size": 116.7}, "r²SCAN against HSE06": {"on_each_member's_sign": {"agree": 2, "disagree": 0}, "on_each_pair's_order": {"agree": 0, "disagree": 1}, "mean_difference": 0.74, "mean_absolute_difference_as_percent_of_the_mean_size": 11.8, "mean_absolute_difference_in_changes_between_members_as_percent_of_their_mean_size": 216.7}}}, {"quantity": "the energy that passivation takes up, in eV, with atoms exchanged with their elements and the Fermi level at mid-gap in amorphous InGaZnO₄", "methods_and_checks": ["Plane-wave PAW DFT, with waves that fade out about a cutoff of 510 eV and end at 561, the one k-point (¼, ¼, ¼) and 0.01 eV of Gaussian smearing. The meta-GGA r²SCAN and the screened hybrid HSE06 each relaxed all the atoms, at a fixed lattice. The learned potential PET-MAD proposed the forms. Each defect is in its lowest held charge, and a group such as OH is whole unless a note says otherwise. A layer's band edges are calculated apart, in the same functional on a k-mesh, and lined up by the potential at its inner atoms. They are the bulk material's, and lack a thin layer's confinement, though a monolayer's are those of the lone sheet. A crystal's have r²SCAN's shift from spin–orbit coupling, which nothing else has, and a glass's lie in the tails of its bands. Against 10 measured activation energies of H₂'s reaction with dangling bonds and of the H's loss, with zero-point terms, HSE06 was 0.35 eV off on average (16% of their size). That missed our marks, but beat predicting no change between like cases. The others' mean misses were: HISS 0.36 eV (17%), r²SCAN 0.39 eV (18%). At the Si and Ge of a channel, its barriers counted from H₂ in the gas were on average 0.33 eV too low (21%), and its energies to free an H atom 0.48 eV too high (18%). Some of the measured barriers count from H₂ dissolved in the oxide, which could move that first error by 0.1 eV (6%) either way. Those are all in Si, SiGe, SiC or SiO₂, and no other material's, passivant's or step's energy was checked. r²SCAN's anharmonic X–H stretches were on average 2.6% from 12 measured ones, some of them on free surfaces. That failed our check, as it did no better between like cases than predicting no change. Against 10 measured levels of dangling bonds at Si and SiC under SiO₂, HSE06 was 0.58 eV off on average (28% of the gap). That failed our check, as it did no better between like cases than predicting no change. On Si its +1/0 levels were on average 0.31 eV too low (28%), and its 0/−1 levels 0.13 eV too high (12%). On SiC those of a C adatom over a second-layer C, which may not be the measured centre, were 2.01 eV too high (62%). Against 46 measured levels of main-group defects in bulk crystals, placed in the middle of such stacks' channels, HSE06 gave a value for 43, and was 0.13 eV off on average (7% of the gap). That missed our marks, but beat predicting no change between like cases. Against 24 measured levels of transition metals placed likewise, HSE06 was 0.18 eV off on average (13% of the gap). That passed our check. Against 9 measured levels in insulators, which are less surely assigned, HSE06 gave a value for 7, and was 0.54 eV off on average (8% of the insulator's calculated gap), mostly too low. That missed our marks, but beat predicting no change between like cases. Against 36 measured valence offsets at insulators, HSE06 was 0.73 eV off on average (36% of their size), mostly too low. That missed our marks, but beat predicting no change between like cases. HSE06's isotropic hyperfine couplings were a median of 22% from 9 measured ones. That missed our marks, but beat predicting no change between like cases. For amorphous SiO₂ on amorphous InGaZnO₄ (model 2), the HSE06 barrier for holes from amorphous InGaZnO₄ into amorphous SiO₂, as a mean over its interfaces, is 0.48 eV (30%) under one laboratory's measurement."], "members": [{"member": "at a depth of 1.7 Å (O204, which was bonded to two Si)", "note": "At mid-gap HSE06 has the charge +2 when bare, and 0 with the passivant. Bare: In HSE06's charge +2 and +1 the atoms that have moved or rebonded reach nearly or right across the cell, so that form may need its own periodic images. Bare: In r²SCAN charge +1 lies 0.48 eV lower, by its relaxation alone, once the defect has moved to a site nearby, which isn't counted here. Bare: In HSE06 charge +2 lies 0.31 eV lower, by its relaxation alone, once the defect has moved to a site nearby, which isn't counted here. Bare: In HSE06 these atoms have left their sites in the clean stack, by up to 1.8 Å: in charge +2 and +1, O234. The energies and levels of such a charge include that rearrangement. Bare: In charge +2 the atoms ended in different forms in HSE06 and r²SCAN, so part of their difference is one of structure. Bare: In HSE06's charge +1 the stack has rebonded well beyond the defect, and an atom over 5 Å away has moved by over 1 Å. Its energy and levels include that rearrangement.", "HSE06": -3.69, "HISS": -3.89, "r²SCAN": -4.18}, {"member": "at a depth of 5.7 Å (O130, which was bonded to two Si)", "note": "At mid-gap HSE06 has the charge +2 when bare, and 0 with the passivant.", "HSE06": -3.57, "HISS": -3.91, "r²SCAN": -4.32}], "agreement": {"margin": 0.05, "all methods": {"on_each_member's_sign": {"agree": 2, "disagree": 0}, "on_each_pair's_order": {"agree": 0, "disagree": 1}}, "HISS against HSE06": {"on_each_member's_sign": {"agree": 2, "disagree": 0}, "on_each_pair's_order": {"agree": 0, "disagree": 0, "too_close_to_tell": 1}, "mean_difference": -0.27, "mean_absolute_difference_as_percent_of_the_mean_size": 7.4, "mean_absolute_difference_in_changes_between_members_as_percent_of_their_mean_size": 116.7}, "r²SCAN against HSE06": {"on_each_member's_sign": {"agree": 2, "disagree": 0}, "on_each_pair's_order": {"agree": 0, "disagree": 1}, "mean_difference": -0.62, "mean_absolute_difference_as_percent_of_the_mean_size": 17.1, "mean_absolute_difference_in_changes_between_members_as_percent_of_their_mean_size": 216.7}}}]}